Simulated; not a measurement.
{"material": "amorphous HfSiO₄ on InAs", "family": "amorphous insulators on silicon, germanium and other cubic channels", "design": {"channel": "InAs", "host": "Si", "guest": "Hf", "share": 0.5, "nitrogen": 0}, "what": "one periodic stack of amorphous HfSiO₄ and InAs(001), with two interfaces", "formula": "Hf27In48As40O120Si27", "method": "A stack is periodic, with two abrupt interfaces on InAs(001), and has no native oxide, interlayer, hydrogen or fixed charge. Both of the channel's faces end in In. The insulator has just enough extra anions to take the electrons of the faces' cut bonds. The insulator was melted and quenched between the faces by the learned potential PET-MAD, with every mass set to 25 u, under restraints that keep the channel whole, its back bonds free of anions, the anions apart and the film unpolarised. Then r²SCAN relaxed it for up to about eight steps at one k-point, with the channel's inner planes held, and lined up the two sides by the potentials at their atoms. The insulator's edges are medians over 6 cells of the glass alone, which PET-MAD quenched and r²SCAN relaxed. They are from PBE0 with 1/ε∞ of exact exchange, in one snapshot of PET-MAD's zero-point and 300 K vibrations. The channel's edges are HSE06's at r²SCAN's lattice, with the valence edge raised as spin–orbit coupling raises r²SCAN's. The code is our DFT code, but for the channel's lattice and spin–orbit shift and the glass's ε∞, which are VASP's.", "check_against_measurements": {"summary": "This method failed its check, against internal photoemission from one group on 12 channels and photoemission from seven groups on silicon. Between channels, a change in the insulator's conduction edge over the channel's valence edge was 0.68 eV off (root mean square), where 0.5 was allowed and predicting no change gives 0.70. A change of insulator was 0.69 eV off for electrons, against 0.64, and 0.87 for holes, against 0.92. Without silica, both were about twice as far off as predicting no change. Against internal photoemission, the conduction edges of insulators other than silica lay 0.5 eV too low on silicon, on average, and 0.5 eV too high on germanium. Barriers for holes were 0.7 eV too high on average, and Al₂O₃'s and HfO₂'s on silicon 0.9 to 2.3 eV too high. Nine of the alloy channels weren't compared, SiGe among them. The channel's gap, which the barrier for electrons subtracts, is unchecked, as are the density, the permittivity and the bonds.", "properties": {}}, "caveats": ["The potential feels no long-range field, and it sets where the ions near the interface end up, and so the interface's dipole. Melting eight pairs again in r²SCAN moved their mean barriers by up to 0.7 eV, and the standard errors leave that out.", "A stack has a gap if r²SCAN gives it over 0.3 eV at its one k-point. The others are averaged in, and the mean is unsound if they are the majority.", "By our own rule, a cell is partly crystallised if its cations' strongest Bragg peak is over half a perfect crystal's. Glassy ones have 0.15 to 0.4 of it, and some lie between.", "The hybrid's gaps of these glasses can miss those of real films by about 2 eV either way. Silica's is 9.9 eV against a measured 8.9 (Afanas'ev and Stesmans, 2000)."], "this_stack": {"electron_barrier_ev": 4.051, "hole_barrier_ev": 3.273, "r2scan_gap_at_one_k_point_ev": 1.247}, "mean_of_all_stacks": {"electron_barrier_ev": 4.222, "hole_barrier_ev": 3.103, "percent_with_a_gap": 100.0}, "partly_crystallised": false, "strongest_bragg_peak_of_the_cations": 0.194, "mean_atom_of_the_channel_faces": {"bonds_to_insulator_anions": 2.25, "bonds_to_insulator_cations": 0.188, "bonds_along_the_face": 0.0, "share_with_under_four_bonds": 0.0}, "largest_force_left_ev_angstrom": 0.184, "quench_ps": 13.8, "structure_from_learned_potential": {"lattice_angstrom": [[12.219, 0.0, 0.0], [0.0, 12.219, 0.0], [0.0, 0.0, 34.223]], "sites_fractional": [["In", 0.979, 0.9586, 0.4468], ["In", 0.2432, 0.2538, 0.4561], ["In", 0.9866, 0.5322, 0.4423], ["In", 0.2656, 0.7399, 0.4383], ["In", 0.4658, 0.9915, 0.4326], ["In", 0.7696, 0.2659, 0.4356], ["In", 0.545, 0.5107, 0.4506], ["In", 0.7249, 0.7503, 0.451], ["As", 0.1113, 0.3737, 0.4091], ["As", 0.3573, 0.1447, 0.4003], ["As", 0.128, 0.8706, 0.4008], ["As", 0.3897, 0.6024, 0.4025], ["As", 0.627, 0.3768, 0.3973], ["As", 0.8785, 0.1097, 0.4015], ["As", 0.6189, 0.876, 0.4011], ["As", 0.8521, 0.6383, 0.3974], ["In", 0.0003, 0.2472, 0.3585], ["In", 0.2458, 0.0002, 0.3565], ["In", 0.9978, 0.7487, 0.3568], ["In", 0.2437, 0.492, 0.3597], ["In", 0.4981, 0.2489, 0.3554], ["In", 0.7471, 0.998, 0.356], ["In", 0.4962, 0.743, 0.3571], ["In", 0.7517, 0.5012, 0.3536], ["As", 0.125, 0.125, 0.3124], ["As", 0.375, 0.375, 0.3124], ["As", 0.125, 0.625, 0.3124], ["As", 0.375, 0.875, 0.3124], ["As", 0.625, 0.125, 0.3124], ["As", 0.875, 0.375, 0.3124], ["As", 0.625, 0.625, 0.3124], ["As", 0.875, 0.875, 0.3124], ["In", 0.0, 0.0, 0.2678], ["In", 0.25, 0.25, 0.2678], ["In", 0.0, 0.5, 0.2678], ["In", 0.25, 0.75, 0.2678], ["In", 0.5, 0.0, 0.2678], ["In", 0.75, 0.25, 0.2678], ["In", 0.5, 0.5, 0.2678], ["In", 0.75, 0.75, 0.2678], ["As", 0.125, 0.375, 0.2231], ["As", 0.375, 0.125, 0.2231], ["As", 0.125, 0.875, 0.2231], ["As", 0.375, 0.625, 0.2231], ["As", 0.625, 0.375, 0.2231], ["As", 0.875, 0.125, 0.2231], ["As", 0.625, 0.875, 0.2231], ["As", 0.875, 0.625, 0.2231], ["In", 0.0, 0.25, 0.1785], ["In", 0.25, 0.0, 0.1785], ["In", 0.0, 0.75, 0.1785], ["In", 0.25, 0.5, 0.1785], ["In", 0.5, 0.25, 0.1785], ["In", 0.75, 0.0, 0.1785], ["In", 0.5, 0.75, 0.1785], ["In", 0.75, 0.5, 0.1785], ["As", 0.125, 0.125, 0.1339], ["As", 0.375, 0.375, 0.1339], ["As", 0.125, 0.625, 0.1339], ["As", 0.375, 0.875, 0.1339], ["As", 0.625, 0.125, 0.1339], ["As", 0.875, 0.375, 0.1339], ["As", 0.625, 0.625, 0.1339], ["As", 0.875, 0.875, 0.1339], ["In", 0.9851, 0.0158, 0.0937], ["In", 0.2361, 0.2653, 0.0916], ["In", 0.9918, 0.5062, 0.0874], ["In", 0.2491, 0.7505, 0.0875], ["In", 0.5035, 0.9949, 0.0903], ["In", 0.75, 0.2544, 0.0888], ["In", 0.492, 0.5129, 0.0878], ["In", 0.7456, 0.7518, 0.0882], ["As", 0.1283, 0.3928, 0.0419], ["As", 0.3744, 0.1367, 0.0562], ["As", 0.1135, 0.8933, 0.0547], ["As", 0.3866, 0.6465, 0.0375], ["As", 0.624, 0.3854, 0.0438], ["As", 0.8908, 0.1465, 0.0436], ["As", 0.6242, 0.878, 0.0428], ["As", 0.865, 0.6296, 0.0411], ["In", 0.049, 0.2413, 0.9956], ["In", 0.2432, 0.0227, 0.0141], ["In", 0.9828, 0.7899, 0.0077], ["In", 0.2686, 0.5108, 0.9965], ["In", 0.4716, 0.2744, 0.0105], ["In", 0.7523, 0.02, 0.0081], ["In", 0.5088, 0.7828, 0.9839], ["In", 0.7292, 0.5148, 0.9948], ["O", 0.8915, 0.4325, 0.8034], ["O", 0.1437, 0.699, 0.6949], ["Hf", 0.7325, 0.0259, 0.6905], ["Hf", 0.944, 0.4692, 0.7471], ["O", 0.6327, 0.0565, 0.7378], ["Si", 0.925, 0.7732, 0.6082], ["O", 0.1271, 0.6328, 0.4543], ["Si", 0.0851, 0.6068, 0.9488], ["O", 0.6302, 0.2802, 0.9185], ["O", 0.5368, 0.0514, 0.6653], ["O", 0.2708, 0.3597, 0.562], ["O", 0.9009, 0.5898, 0.4894], ["Si", 0.4023, 0.894, 0.5064], ["Si", 0.5854, 0.1637, 0.9382], ["O", 0.6738, 0.4293, 0.6582], ["O", 0.7891, 0.9185, 0.9051], ["O", 0.0058, 0.0447, 0.496], ["O", 0.762, 0.5815, 0.8342], ["Hf", 0.219, 0.2461, 0.7248], ["Hf", 0.2963, 0.2517, 0.9406], ["O", 0.4627, 0.1925, 0.9553], ["Si", 0.78, 0.4519, 0.8274], ["Si", 0.0741, 0.7275, 0.7353], ["O", 0.4085, 0.9306, 0.9872], ["O", 0.6088, 0.6125, 0.9667], ["O", 0.315, 0.9032, 0.5421], ["O", 0.0435, 0.7327, 0.6231], ["Si", 0.3206, 0.8996, 0.9532], ["O", 0.8407, 0.8761, 0.9829], ["O", 0.3427, 0.3531, 0.4883], ["O", 0.6457, 0.549, 0.5484], ["O", 0.6624, 0.764, 0.5941], ["O", 0.1349, 0.2956, 0.681], ["Hf", 0.784, 0.3344, 0.6781], ["O", 0.3554, 0.1271, 0.7185], ["Hf", 0.8956, 0.5241, 0.912], ["O", 0.1834, 0.7849, 0.8984], ["Hf", 0.0392, 0.2419, 0.7944], ["O", 0.8276, 0.9801, 0.7365], ["O", 0.1566, 0.0737, 0.7138], ["Hf", 0.2334, 0.9616, 0.5968], ["O", 0.7629, 0.2035, 0.7889], ["O", 0.2698, 0.6873, 0.5051], ["Si", 0.7036, 0.3074, 0.7694], ["O", 0.7849, 0.6426, 0.9243], ["O", 0.9942, 0.6238, 0.7457], ["O", 0.599, 0.6523, 0.4744], ["O", 0.892, 0.7044, 0.5703], ["O", 0.1989, 0.3868, 0.8416], ["O", 0.5679, 0.0713, 0.9036], ["O", 0.4673, 0.4291, 0.5477], ["O", 0.6026, 0.6145, 0.8859], ["Si", 0.2302, 0.9967, 0.8144], ["O", 0.8868, 0.9998, 0.8172], ["Si", 0.1399, 0.6505, 0.5016], ["O", 0.9829, 0.5231, 0.9592], ["O", 0.0139, 0.4517, 0.8822], ["O", 0.2132, 0.1142, 0.488], ["O", 0.9002, 0.1815, 0.5685], ["O", 0.8866, 0.2904, 0.6387], ["O", 0.9809, 0.1341, 0.7582], ["O", 0.1823, 0.7398, 0.7626], ["Hf", 0.7801, 0.2434, 0.5345], ["O", 0.3394, 0.6842, 0.6703], ["O", 0.099, 0.6957, 0.9821], ["O", 0.2512, 0.7999, 0.605], ["O", 0.4786, 0.003, 0.4993], ["O", 0.884, 0.8302, 0.464], ["Hf", 0.4857, 0.6844, 0.6401], ["O", 0.3792, 0.6822, 0.8396], ["Si", 0.6541, 0.668, 0.9261], ["O", 0.7354, 0.7734, 0.5136], ["O", 0.2038, 0.1657, 0.9778], ["O", 0.8908, 0.0532, 0.9505], ["O", 0.1165, 0.5341, 0.5223], ["Si", 0.0186, 0.2447, 0.5723], ["Hf", 0.75, 0.0433, 0.7869], ["O", 0.6694, 0.3355, 0.5594], ["O", 0.0811, 0.2255, 0.5314], ["O", 0.1979, 0.2171, 0.7846], ["Hf", 0.9867, 0.0427, 0.6187], ["O", 0.4842, 0.5197, 0.6434], ["O", 0.8206, 0.2098, 0.901], ["O", 0.3571, 0.8777, 0.462], ["O", 0.3662, 0.2163, 0.8862], ["Hf", 0.6455, 0.9093, 0.8769], ["Hf", 0.1618, 0.4702, 0.5719], ["O", 0.566, 0.6316, 0.808], ["O", 0.1985, 0.5437, 0.9432], ["O", 0.6533, 0.0022, 0.8295], ["O", 0.4724, 0.7907, 0.5219], ["Si", 0.11, 0.0983, 0.5169], ["O", 0.3233, 0.9918, 0.917], ["Si", 0.7073, 0.7827, 0.6386], ["Hf", 0.4169, 0.0513, 0.8779], ["Si", 0.275, 0.0174, 0.7243], ["Si", 0.3764, 0.3398, 0.5339], ["O", 0.5383, 0.4822, 0.7167], ["O", 0.1776, 0.3193, 0.9114], ["O", 0.2624, 0.9818, 0.7696], ["O", 0.0375, 0.2581, 0.8521], ["O", 0.2651, 0.8927, 0.8383], ["O", 0.4662, 0.6697, 0.5813], ["O", 0.8355, 0.7478, 0.6423], ["Hf", 0.9909, 0.0068, 0.7222], ["O", 0.6276, 0.7096, 0.666], ["O", 0.4187, 0.7381, 0.7629], ["O", 0.6836, 0.7788, 0.8468], ["Si", 0.1039, 0.3586, 0.874], ["O", 0.4308, 0.3137, 0.8074], ["Hf", 0.5364, 0.1035, 0.5412], ["O", 0.6802, 0.1294, 0.5184], ["O", 0.1011, 0.0286, 0.8216], ["O", 0.7907, 0.3655, 0.7386], ["O", 0.6043, 0.4008, 0.4909], ["Si", 0.0545, 0.7946, 0.8979], ["Si", 0.6503, 0.6533, 0.8431], ["O", 0.3153, 0.0914, 0.8311], ["O", 0.1214, 0.5042, 0.6313], ["O", 0.6115, 0.7948, 0.9299], ["O", 0.7067, 0.9103, 0.653], ["Hf", 0.4551, 0.4103, 0.7594], ["O", 0.02, 0.6635, 0.908], ["O", 0.0196, 0.849, 0.731], ["Si", 0.5981, 0.431, 0.5371], ["Si", 0.4827, 0.9843, 0.6282], ["O", 0.3599, 0.0348, 0.619], ["Hf", 0.18, 0.6669, 0.6379], ["O", 0.5517, 0.0217, 0.5887], ["Hf", 0.0299, 0.3655, 0.6471], ["Si", 0.9276, 0.1438, 0.9173], ["O", 0.3085, 0.907, 0.7026], ["O", 0.3506, 0.3663, 0.9775], ["O", 0.5857, 0.2805, 0.7496], ["O", 0.7044, 0.1895, 0.6834], ["O", 0.9264, 0.9053, 0.5981], ["O", 0.9919, 0.8614, 0.9329], ["Hf", 0.9021, 0.7304, 0.5141], ["O", 0.2485, 0.6048, 0.5844], ["O", 0.933, 0.4365, 0.6895], ["O", 0.6616, 0.1243, 0.973], ["Hf", 0.5301, 0.1726, 0.7044], ["O", 0.7815, 0.405, 0.8729], ["O", 0.7942, 0.41, 0.9436], ["O", 0.3314, 0.354, 0.7304], ["Hf", 0.3032, 0.7552, 0.7232], ["O", 0.1182, 0.9771, 0.637], ["O", 0.9799, 0.064, 0.8839], ["O", 0.473, 0.8548, 0.633], ["O", 0.0216, 0.3755, 0.582], ["O", 0.0101, 0.8571, 0.8587], ["Hf", 0.3039, 0.2657, 0.8323], ["O", 0.8383, 0.3024, 0.487], ["O", 0.9109, 0.0467, 0.6715], ["O", 0.6783, 0.3985, 0.8035], ["Hf", 0.335, 0.794, 0.8756], ["Si", 0.8755, 0.923, 0.9398], ["O", 0.4298, 0.2192, 0.5419], ["O", 0.3737, 0.7858, 0.9356], ["Si", 0.4357, 0.6514, 0.7983], ["O", 0.2011, 0.912, 0.9708], ["O", 0.3876, 0.537, 0.7831], ["O", 0.5031, 0.3069, 0.6743], ["O", 0.0676, 0.7511, 0.5168], ["Hf", 0.6124, 0.7039, 0.5428], ["O", 0.4738, 0.8977, 0.869], ["Si", 0.5455, 0.4371, 0.6721], ["O", 0.0681, 0.1951, 0.6124], ["O", 0.9967, 0.2338, 0.9399], ["Si", 0.9896, 0.9849, 0.8456], ["Hf", 0.3328, 0.7304, 0.559], ["O", 0.0604, 0.3627, 0.7559], ["Si", 0.7538, 0.3208, 0.9102], ["O", 0.1291, 0.0343, 0.5589]]}, "structure_after_r2scan": {"lattice_angstrom": [[12.219, 0.0, 0.0], [0.0, 12.219, 0.0], [0.0, 0.0, 34.223]], "sites_fractional": [["In", 0.9855, 0.9769, 0.4458], ["In", 0.2751, 0.2672, 0.4536], ["In", 0.0038, 0.5291, 0.4439], ["In", 0.272, 0.7437, 0.4376], ["In", 0.4775, 0.989, 0.4333], ["In", 0.7551, 0.2903, 0.4474], ["In", 0.5278, 0.482, 0.4576], ["In", 0.7193, 0.7218, 0.45], ["As", 0.1242, 0.3732, 0.4093], ["As", 0.3691, 0.1403, 0.3992], ["As", 0.1322, 0.8745, 0.4015], ["As", 0.395, 0.6031, 0.4033], ["As", 0.6233, 0.3796, 0.3981], ["As", 0.8664, 0.1247, 0.4065], ["As", 0.6276, 0.8693, 0.4021], ["As", 0.862, 0.6315, 0.3989], ["In", 0.9979, 0.2452, 0.3609], ["In", 0.2478, 0.0006, 0.3562], ["In", 0.0009, 0.7526, 0.3576], ["In", 0.2485, 0.498, 0.36], ["In", 0.5025, 0.2502, 0.3547], ["In", 0.7525, 0.0022, 0.358], ["In", 0.4985, 0.7447, 0.3576], ["In", 0.7524, 0.5021, 0.3545], ["As", 0.125, 0.125, 0.3124], ["As", 0.375, 0.375, 0.3124], ["As", 0.125, 0.625, 0.3124], ["As", 0.375, 0.875, 0.3124], ["As", 0.625, 0.125, 0.3124], ["As", 0.875, 0.375, 0.3124], ["As", 0.625, 0.625, 0.3124], ["As", 0.875, 0.875, 0.3124], ["In", 0.0, 0.0, 0.2678], ["In", 0.25, 0.25, 0.2678], ["In", 0.0, 0.5, 0.2678], ["In", 0.25, 0.75, 0.2678], ["In", 0.5, 0.0, 0.2678], ["In", 0.75, 0.25, 0.2678], ["In", 0.5, 0.5, 0.2678], ["In", 0.75, 0.75, 0.2678], ["As", 0.125, 0.375, 0.2231], ["As", 0.375, 0.125, 0.2231], ["As", 0.125, 0.875, 0.2231], ["As", 0.375, 0.625, 0.2231], ["As", 0.625, 0.375, 0.2231], ["As", 0.875, 0.125, 0.2231], ["As", 0.625, 0.875, 0.2231], ["As", 0.875, 0.625, 0.2231], ["In", 0.0, 0.25, 0.1785], ["In", 0.25, 0.0, 0.1785], ["In", 0.0, 0.75, 0.1785], ["In", 0.25, 0.5, 0.1785], ["In", 0.5, 0.25, 0.1785], ["In", 0.75, 0.0, 0.1785], ["In", 0.5, 0.75, 0.1785], ["In", 0.75, 0.5, 0.1785], ["As", 0.125, 0.125, 0.1339], ["As", 0.375, 0.375, 0.1339], ["As", 0.125, 0.625, 0.1339], ["As", 0.375, 0.875, 0.1339], ["As", 0.625, 0.125, 0.1339], ["As", 0.875, 0.375, 0.1339], ["As", 0.625, 0.625, 0.1339], ["As", 0.875, 0.875, 0.1339], ["In", 0.9838, 0.0167, 0.0928], ["In", 0.2438, 0.2567, 0.0902], ["In", 0.9977, 0.5002, 0.0868], ["In", 0.2533, 0.7471, 0.0862], ["In", 0.5066, 0.9907, 0.0901], ["In", 0.7548, 0.2486, 0.0886], ["In", 0.4949, 0.5091, 0.0872], ["In", 0.7508, 0.7466, 0.0894], ["As", 0.1318, 0.3829, 0.0409], ["As", 0.3726, 0.1207, 0.0528], ["As", 0.1051, 0.8828, 0.055], ["As", 0.3905, 0.6391, 0.0361], ["As", 0.6244, 0.3743, 0.0437], ["As", 0.8899, 0.1433, 0.0405], ["As", 0.6285, 0.8674, 0.0446], ["As", 0.8623, 0.6167, 0.0414], ["In", 0.0492, 0.2403, 0.9911], ["In", 0.2238, 0.0147, 0.0141], ["In", 0.9779, 0.7748, 0.0083], ["In", 0.2763, 0.4944, 0.996], ["In", 0.4767, 0.2591, 0.0095], ["In", 0.7507, 0.0084, 0.0078], ["In", 0.5298, 0.761, 0.9838], ["In", 0.735, 0.4945, 0.9941], ["O", 0.902, 0.4064, 0.8023], ["O", 0.1494, 0.6939, 0.6934], ["Hf", 0.7462, 0.0048, 0.6936], ["Hf", 0.9421, 0.4669, 0.7426], ["O", 0.6429, 0.0391, 0.7399], ["Si", 0.943, 0.7947, 0.6083], ["O", 0.1469, 0.6265, 0.4551], ["Si", 0.0913, 0.5957, 0.9506], ["O", 0.6369, 0.2635, 0.9153], ["O", 0.5524, 0.0289, 0.6677], ["O", 0.3089, 0.3689, 0.5562], ["O", 0.919, 0.5929, 0.4895], ["Si", 0.4222, 0.8858, 0.5071], ["Si", 0.5898, 0.1469, 0.9346], ["O", 0.695, 0.3968, 0.656], ["O", 0.7982, 0.9124, 0.9054], ["O", 0.0463, 0.0543, 0.4932], ["O", 0.7718, 0.5637, 0.8314], ["Hf", 0.2385, 0.2256, 0.7271], ["Hf", 0.3022, 0.2294, 0.9406], ["O", 0.4722, 0.1809, 0.9544], ["Si", 0.7895, 0.4335, 0.826], ["Si", 0.0837, 0.717, 0.7352], ["O", 0.4627, 0.9192, 0.9806], ["O", 0.6176, 0.5928, 0.9652], ["O", 0.338, 0.8961, 0.5433], ["O", 0.0602, 0.741, 0.6198], ["Si", 0.356, 0.8932, 0.9548], ["O", 0.8454, 0.8714, 0.9824], ["O", 0.3994, 0.3626, 0.4845], ["O", 0.6905, 0.5405, 0.5488], ["O", 0.6829, 0.7602, 0.5912], ["O", 0.1551, 0.2911, 0.6856], ["Hf", 0.8061, 0.3051, 0.6776], ["O", 0.3682, 0.1008, 0.7207], ["Hf", 0.907, 0.5018, 0.9129], ["O", 0.1898, 0.7735, 0.8957], ["Hf", 0.0364, 0.2662, 0.7948], ["O", 0.8347, 0.9584, 0.7413], ["O", 0.167, 0.0586, 0.7213], ["Hf", 0.2463, 0.9591, 0.5981], ["O", 0.7714, 0.187, 0.7908], ["O", 0.2891, 0.6803, 0.5072], ["Si", 0.7145, 0.2874, 0.7686], ["O", 0.7963, 0.6197, 0.9239], ["O", 0.9944, 0.6194, 0.7429], ["O", 0.5979, 0.6236, 0.4782], ["O", 0.9088, 0.7573, 0.5656], ["O", 0.2281, 0.3913, 0.8492], ["O", 0.5662, 0.0583, 0.8997], ["O", 0.5184, 0.4189, 0.5461], ["O", 0.6146, 0.594, 0.8845], ["Si", 0.2444, 0.9834, 0.814], ["O", 0.8989, 0.9821, 0.8145], ["Si", 0.1594, 0.6452, 0.5025], ["O", 0.9938, 0.5045, 0.9601], ["O", 0.0281, 0.4437, 0.8815], ["O", 0.2543, 0.1311, 0.4871], ["O", 0.9442, 0.1647, 0.5726], ["O", 0.9265, 0.2409, 0.6457], ["O", 0.992, 0.1426, 0.7633], ["O", 0.1936, 0.7143, 0.7621], ["Hf", 0.8178, 0.2178, 0.5384], ["O", 0.3508, 0.6659, 0.6696], ["O", 0.099, 0.6828, 0.9848], ["O", 0.2682, 0.796, 0.6055], ["O", 0.5006, 0.9939, 0.4998], ["O", 0.9036, 0.8413, 0.4632], ["Hf", 0.5013, 0.6624, 0.64], ["O", 0.3846, 0.6704, 0.8369], ["Si", 0.6662, 0.647, 0.9245], ["O", 0.7455, 0.7587, 0.5086], ["O", 0.1962, 0.1496, 0.9761], ["O", 0.9131, 0.0441, 0.9485], ["O", 0.1346, 0.5285, 0.5233], ["Si", 0.0571, 0.2398, 0.5728], ["Hf", 0.7527, 0.0265, 0.7886], ["O", 0.721, 0.3275, 0.5609], ["O", 0.1142, 0.2318, 0.5309], ["O", 0.2003, 0.2354, 0.7844], ["Hf", 0.999, 0.0677, 0.6294], ["O", 0.5043, 0.498, 0.6452], ["O", 0.827, 0.1899, 0.8973], ["O", 0.3721, 0.8726, 0.463], ["O", 0.3627, 0.1957, 0.8855], ["Hf", 0.6517, 0.8923, 0.8787], ["Hf", 0.1869, 0.4632, 0.5715], ["O", 0.5748, 0.6186, 0.8073], ["O", 0.2075, 0.5395, 0.9438], ["O", 0.6579, 0.9811, 0.8304], ["O", 0.4927, 0.7826, 0.5224], ["Si", 0.1499, 0.1067, 0.5148], ["O", 0.337, 0.991, 0.9215], ["Si", 0.7251, 0.7687, 0.6363], ["Hf", 0.4131, 0.0297, 0.8742], ["Si", 0.2843, 0.9943, 0.7263], ["Si", 0.4194, 0.3395, 0.5323], ["O", 0.5669, 0.4546, 0.7168], ["O", 0.1866, 0.3155, 0.917], ["O", 0.2814, 0.9478, 0.771], ["O", 0.0701, 0.2552, 0.8515], ["O", 0.2968, 0.9063, 0.847], ["O", 0.4858, 0.6534, 0.5813], ["O", 0.8554, 0.7415, 0.639], ["Hf", 0.9964, 0.999, 0.7338], ["O", 0.6493, 0.685, 0.6615], ["O", 0.4307, 0.7269, 0.7612], ["O", 0.6955, 0.7618, 0.8483], ["Si", 0.1258, 0.356, 0.877], ["O", 0.446, 0.3077, 0.8102], ["Hf", 0.5572, 0.0885, 0.5433], ["O", 0.7044, 0.1138, 0.5244], ["O", 0.113, 0.9949, 0.8185], ["O", 0.8008, 0.3432, 0.7368], ["O", 0.6547, 0.386, 0.4905], ["Si", 0.0606, 0.7805, 0.8983], ["Si", 0.6616, 0.6372, 0.842], ["O", 0.3192, 0.0902, 0.8251], ["O", 0.1412, 0.4965, 0.6314], ["O", 0.629, 0.7742, 0.9294], ["O", 0.7194, 0.8907, 0.6559], ["Hf", 0.476, 0.3937, 0.7603], ["O", 0.0271, 0.6511, 0.9102], ["O", 0.0361, 0.8415, 0.7357], ["Si", 0.6509, 0.4204, 0.5373], ["Si", 0.4989, 0.9649, 0.6298], ["O", 0.378, 0.0189, 0.6215], ["Hf", 0.1908, 0.6648, 0.6366], ["O", 0.5682, 0.006, 0.5908], ["Hf", 0.0569, 0.3535, 0.6479], ["Si", 0.9388, 0.132, 0.9136], ["O", 0.3113, 0.8878, 0.7014], ["O", 0.3538, 0.3473, 0.9778], ["O", 0.5964, 0.2567, 0.7504], ["O", 0.7206, 0.1671, 0.6846], ["O", 0.9404, 0.9296, 0.6093], ["O", 0.0016, 0.8494, 0.9339], ["Hf", 0.9207, 0.7419, 0.5094], ["O", 0.2639, 0.6012, 0.5845], ["O", 0.9426, 0.4212, 0.6861], ["O", 0.6726, 0.1059, 0.9675], ["Hf", 0.5381, 0.1519, 0.7055], ["O", 0.7909, 0.3869, 0.8712], ["O", 0.8036, 0.3869, 0.9425], ["O", 0.3636, 0.3213, 0.7305], ["Hf", 0.3123, 0.7362, 0.7221], ["O", 0.1372, 0.9952, 0.638], ["O", 0.9945, 0.0554, 0.8798], ["O", 0.4908, 0.8347, 0.634], ["O", 0.042, 0.3703, 0.5824], ["O", 0.0109, 0.8409, 0.8596], ["Hf", 0.3129, 0.2621, 0.832], ["O", 0.8674, 0.2778, 0.4907], ["O", 0.9277, 0.0389, 0.6825], ["O", 0.688, 0.3838, 0.8008], ["Hf", 0.3453, 0.7731, 0.8774], ["Si", 0.8862, 0.9155, 0.9396], ["O", 0.461, 0.2148, 0.5399], ["O", 0.3864, 0.7724, 0.9351], ["Si", 0.4449, 0.6384, 0.7962], ["O", 0.2437, 0.8865, 0.978], ["O", 0.4004, 0.5247, 0.7788], ["O", 0.5211, 0.2827, 0.6729], ["O", 0.0874, 0.7474, 0.5156], ["Hf", 0.6311, 0.6894, 0.5423], ["O", 0.4839, 0.876, 0.8733], ["Si", 0.5679, 0.4107, 0.6718], ["O", 0.113, 0.2038, 0.6137], ["O", 0.9997, 0.2309, 0.9348], ["Si", 0.9996, 0.9674, 0.8437], ["Hf", 0.3534, 0.7261, 0.5602], ["O", 0.0655, 0.3811, 0.7546], ["Si", 0.7613, 0.3009, 0.908], ["O", 0.1746, 0.0421, 0.5552]]}, "definitions": "The barrier for holes is the channel's valence edge less the insulator's, and that for electrons is the insulator's conduction edge less the channel's. By our own rule, the glass's valence edge passes over one filled level for every 20 anions, which in oxides usually puts it 0.2 to 0.7 eV under the highest, and with nitrogen can put it further. Its conduction edge passes over up to as many empty levels that are spread over fewer than ten atoms.", "run_times": ["r²SCAN and HSE06 on the channel's crystal in our DFT code (8 atoms): 52 s on 16 vCPUs (AMD EPYC).", "melt, quench and vibrations of the glass with PET-MAD, 6 runs (108 atoms): 848 to 2,033 s each on 4 vCPUs (AMD EPYC, Intel Xeon).", "r²SCAN relaxation of the glass in our DFT code, 6 runs (108 atoms): 125 to 521 s each on 16 vCPUs (AMD EPYC, Intel Xeon).", "levels of the glass in our DFT code, once with HSE06 and twice with dielectric-dependent PBE0, 6 runs (108 atoms): 339 to 556 s each on 16 vCPUs (AMD EPYC).", "melt and quench of the insulator on the channel with PET-MAD, 10 runs (262 atoms): 692 to 3,668 s each on 16 vCPUs (AMD EPYC, Intel Xeon).", "r²SCAN relaxation of the stack in our DFT code, 10 runs (262 atoms): 321 to 1,070 s each on 16 vCPUs (AMD EPYC, Intel Xeon)."]}